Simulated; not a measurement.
{"formula": "NaNd2OsO6", "space_group": "P2_1/c", "property": "effective masses", "method": {"name": "r²SCAN without spin–orbit coupling or phonons, as the bare bands' conductivity masses, averaged over each edge's carriers at 300 K", "program": "Our DFT code and BoltzTraP2 26.3.1", "known_error": "We have no test on magnets or on bands as narrow as its electrons' and holes', whose masses depend strongly on the functional, and whose real carriers often hop as small polarons."}, "notes": ["A carrier's mass is the harmonic mean over directions.", "The distance to the next band is the least at one k-point, among the states within 0.1 eV of the edge.", "Spin–orbit coupling on its heavy atoms can change the masses markedly.", "Real 4f levels, which are left out, can lie within the gap, and then take the place of a band edge.", "The moments are held in their order, which a real crystal may have lost at 300 K. Another order, even of nearly the same energy, can halve or double a heavy mass.", "Values are capped at 50 mₑ. A heavier mass is only rough, and the interpolation's noise can make it far too light.", "Coordinates of k are in the reciprocal axes of the conventional cell.", "The remaining notes are on the crystal's structure and ground state.", "Nd is calculated as trivalent, with its 4f electrons held in the core, so their moment and levels are left out. Its PAW file is pslibrary's, regenerated with an added f projector that was set by agreement with VASP.", "With spin–orbit coupling a gap in r²SCAN is usually too narrow, so it needn't be nearer the real one than the gap without.", "The ground state's values with spin–orbit coupling are our DFT code's without it, plus the changes that VASP finds in r²SCAN, since our DFT code can't add it with our PAW files that hold 4f electrons in the core.", "The magnetic orders were compared without spin–orbit coupling, which is strong on Os, and can change which is lowest.", "r²SCAN can choose the wrong magnetic order, or give one to a crystal that really has none."], "caution": "Some of these results are doubtful; see the notes after them.", "values": {"electron_mass_mₑ": 4.3, "electron_masses_by_direction_mₑ": {"along b": 1.7, "at 5° from the normal to the ab plane": 13, "at 5° from a": "over 50"}, "electron_density_of_states_mass_mₑ": 6.9, "effective_density_of_conduction_states_at_300_K_per_cm3": 4.6e+20, "conduction_bottom_at": "zone-boundary point k = (0, 0, 0.5)", "distance_to_the_next_conduction_band_of_its_spin_eV": 0.08, "hole_mass_mₑ": 5.3, "hole_masses_by_direction_mₑ": {"along b": 2.4, "at 4° from a": 9.3, "at 4° from the normal to the ab plane": 24}, "hole_density_of_states_mass_mₑ": 6.5, "effective_density_of_valence_states_at_300_K_per_cm3": 4.1e+20, "valence_top_at": "zone-boundary point k = (0.5, 0.5, 0)", "distance_to_the_next_valence_band_of_its_spin_eV": 0.04}, "structure": {"cell": {"a": 5.52, "b": 5.935, "c": 9.6, "beta": 124.08}, "sites": [["Na", "2a", 0, 0, 0], ["Nd", "4e", 0.2259, 0.0716, 0.7471], ["Os", "2d", 0.5, 0, 0.5], ["O", "4e", 0.1564, 0.1742, 0.4486], ["O", "4e", 0.2678, 0.7189, 0.433], ["O", "4e", 0.3864, 0.0481, 0.2684]], "relaxed_in": "r²SCAN", "starting_structure": "a measured one from the Crystallography Open Database"}, "ground_state": {"method": "r²SCAN", "program": "our DFT code", "energy_above_hull_meV_per_atom": 0, "magnetic_order_without_4f_moments": "antiferromagnetic"}, "notes_on_the_results": {"notes": ["Electrons, whose edge lies at the zone-boundary point k = (0, 0, 0.5): 1.66 mₑ along b, 12.6 at 5° from the normal to the ab plane and 55 at 5° from a, with a harmonic mean of 4.29. Their density-of-states mass, with all bands and valleys, is 6.90 mₑ. At the edge's own wavevector, the next band of its spin lies 0.18 eV higher. Among the states within 0.1 eV of the edge, that vertical distance falls to about 0.08 eV.", "HSE06 puts the conduction bottom at zone-boundary point k = (0.5, 0, 0), so the electrons' masses may differ from these.", "The gap of these bands, 1.45 eV, is well under HSE06's, 2.68, so their edges may be other states than the real ones, or have other shapes.", "The remaining notes are on the crystal's structure and ground state.", "The ground state's band edges weren't searched for again with spin–orbit coupling, so its gap with that may be too wide.", "Without a U, the gap in r²SCAN of a compound with moments on an open d shell can be several times too narrow."]}, "run_times": {"this_property": ["Our DFT code, r²SCAN single point with band energies, 5 runs (20 atoms, 160 k-points, spin-polarised): from 41 s (bands at 275 k-points) to 53 s (bands at 297 k-points) on 16 vCPUs (AMD EPYC), summing to 3.8 min.", "BoltzTraP2, band interpolation and Boltzmann transport (20 atoms, 12 bands, 633 irreducible k-points): 11 s on 4 vCPUs (AMD EPYC).", "Together these used 61 vCPU-minutes."]}}